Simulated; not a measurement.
{"formula": "Ba2CaCuNi2F14", "space_group": "C2/c", "property": "relaxed structure and formation energy", "method": {"name": "r²SCAN+U (U = 3 eV on Cu and 2.4 eV on Ni)", "program": "dft", "known_error": "On oxides, oxysalts and halides of mono- and divalent Cu in our tests, each left out of the fit of its elements' energies, it missed measured formation enthalpies by 0.02 eV per atom on average. Its competing phases and elements may have used any of our builds. Put on one zero, their energies agreed within 0.13 meV per atom in nine of ten, but about one magnetic run in fifty ended in another state."}, "notes": ["The hull is built from a list of measured and predicted phases of these elements, in the same method. Most of those were relaxed by a learned potential and then loosely by DFT, which in a few left the potential's cell as it was.", "The energies of the metals with a U, and of O₂, F₂ and Cl₂, each have a shift that is fitted to measured formation enthalpies.", "In our tests on fluorides of Cr and Co, the method favoured the metal's higher valence by about 0.2 eV per metal atom, which bears on the energy above the hull.", "A label such as F1 counts that element's sites, in the structure's order.", "The formation energy is relative to bcc Ba, fcc Ca, Cu's fitted energy, Ni's fitted energy and F₂'s fitted energy.", "In our tests on five chlorides and bromides, the gap in r²SCAN with a U was up to 1.5 eV too narrow. We have tested no fluoride, whose gap may be several eV too narrow.", "r²SCAN+U can choose the wrong magnetic order, or give one to a crystal that really has none.", "Where Cu is beyond divalent, the gap and the moments can be false: r²SCAN with a U gave both to LaCuO₃, whose films are paramagnetic metals (Wang et al., arXiv:2504.07369, 2025)."], "caution": "Some of these results are doubtful; see the notes after them.", "structure": {"cell": {"a": 13.583, "b": 5.312, "c": 14.655, "beta": 93.75}, "sites": [["Ba", "8f", 0.1909, 0.4502, 0.1222], ["Ca", "4e", 0, 0.927, 0.25], ["Cu", "4a", 0, 0, 0], ["Ni", "8f", 0.1217, 0.4886, 0.3773], ["F", "8f", 0.0042, 0.4374, 0.6571], ["F", "8f", 0.0599, 0.0593, 0.1183], ["F", "8f", 0.0848, 0.2881, 0.4848], ["F", "8f", 0.1243, 0.2184, 0.2996], ["F", "8f", 0.1296, 0.2333, 0.9516], ["F", "8f", 0.1596, 0.2842, 0.7747], ["F", "8f", 0.2484, 0.4343, 0.412]], "relaxed_in": "r²SCAN+U (U = 3 eV on Cu and 2.4 eV on Ni)", "before_relaxation": {"source": "a calculated one from the Alexandria database", "space_group": "P1", "cell": {"a": 5.395, "b": 7.384, "c": 14.92, "alpha": 91.56, "beta": 90.54, "gamma": 111.19}, "sites": [["Ba", "1a", 0, 0, 0], ["Ba", "1a", 0.1028, 0.0206, 0.486], ["Ba", "1a", 0.6352, 0.2121, 0.2551], ["Ba", "1a", 0.7461, 0.2319, 0.7391], ["Ca", "1a", 0.2913, 0.6213, 0.1239], ["Ca", "1a", 0.4528, 0.6143, 0.6162], ["Cu", "1a", 0.3703, 0.6161, 0.37], ["Cu", "1a", 0.3714, 0.6123, 0.8702], ["Ni", "1a", 0.0171, 0.8604, 0.7448], ["Ni", "1a", 0.7225, 0.3702, 0.9949], ["Ni", "1a", 0.7741, 0.3969, 0.4944], ["Ni", "1a", 0.9668, 0.8356, 0.2457], ["F", "1a", 0.0411, 0.3646, 0.5797], ["F", "1a", 0.0723, 0.102, 0.2953], ["F", "1a", 0.1907, 0.7795, 0.854], ["F", "1a", 0.2109, 0.1121, 0.7743], ["F", "1a", 0.2378, 0.9292, 0.147], ["F", "1a", 0.2662, 0.5051, 0.7574], ["F", "1a", 0.281, 0.8576, 0.6682], ["F", "1a", 0.2883, 0.8328, 0.3229], ["F", "1a", 0.3675, 0.7347, 0.4857], ["F", "1a", 0.3729, 0.4978, 0.2543], ["F", "1a", 0.4475, 0.3713, 0.0715], ["F", "1a", 0.4526, 0.3991, 0.417], ["F", "1a", 0.4826, 0.7208, 0.9823], ["F", "1a", 0.5054, 0.3056, 0.5938], ["F", "1a", 0.5256, 0.1112, 0.9621], ["F", "1a", 0.5576, 0.4463, 0.8859], ["F", "1a", 0.6673, 0.1303, 0.4455], ["F", "1a", 0.7014, 0.8684, 0.1599], ["F", "1a", 0.7412, 0.769, 0.3565], ["F", "1a", 0.7674, 0.8826, 0.8246], ["F", "1a", 0.8061, 0.6096, 0.718], ["F", "1a", 0.8227, 0.9423, 0.6475], ["F", "1a", 0.8287, 0.6593, 0.5334], ["F", "1a", 0.9042, 0.2873, 0.0906], ["F", "1a", 0.9118, 0.5728, 0.2054], ["F", "1a", 0.9472, 0.6255, 0.0203], ["F", "1a", 0.9804, 0.3404, 0.913], ["F", "1a", 0.9992, 0.4629, 0.3835]]}}, "values": {"formation_energy_eV_per_atom": -3.003, "energy_above_hull_meV_per_atom": 0, "band_gap_eV": 1.15, "gap_is_direct": true, "least_direct_gap_eV": 1.15, "density_g_per_cm3": 4.79, "volume_Å3_per_atom": 13.19, "magnetic_order": "antiferromagnetic", "kind_of_order_is_decided_in_this_method": false, "net_moment_μB_per_formula_unit": 0.0, "dimensions_of_bonding": 3, "is_polar": false, "nearest_neighbours_Å": {"Ni–F": 1.79, "Cu–F": 1.89, "Ca–F": 2.26, "Ba–F": 2.69}, "neighbours": {"Ba": "12 F at 2.69 to 3.28 Å [distorted BaF₁₂ anticuboctahedron; 1 more F at 3.69 Å]", "Ca": "8 F (2 at 2.26, 4 at 2.37 and 2 at 2.45 Å)", "Cu": "6 F (2 at 1.89, 2 at 1.94 and 2 at 2.30 Å) [CuF₆ octahedron, uneven bonds, angles 84 to 96°]", "Ni": "6 F at 1.79 to 2.02 Å [NiF₆ octahedron, uneven bonds, angles 87 to 95°]", "F1": "1 Ni at 1.79 Å, 1 Ca at 2.37 Å and 1 Ba at 2.69 Å", "F2": "1 Cu at 1.89 Å, 1 Ca at 2.26 Å and 1 Ba at 2.73 Å", "F3": "1 Cu at 1.94 Å, 1 Ni at 1.99 Å (Cu–F–Ni 134°) and 1 Ba at 2.77 Å", "F4": "1 Ni at 1.83 Å, 1 Ca at 2.37 Å and 2 Ba at 3.05 and 3.07 Å", "F5": "1 Ni at 1.83 Å, 1 Cu at 2.30 Å (Ni–F–Cu 127°) and 2 Ba at 2.83 and 2.90 Å", "F6": "1 Ni at 2.02 Å, 1 Ca at 2.45 Å and 2 Ba at 2.70 and 2.75 Å", "F7": "1 Ni at 1.79 Å and 3 Ba (1 at 2.76, 1 at 2.92 and 1 at 3.28 Å)"}, "shortest_distances_of_other_pairs_Å": {"Ca–Ni": 3.35, "Ba–Ni": 3.53, "Cu–Ni": 3.62, "Ca–Cu": 3.68, "Ba–Cu": 3.88}, "lowest_mixture_of_other_formulas": [{"formula": "BaCuNiF7", "space_group": "C2", "share_of_atoms": 0.5, "formation_energy_eV_per_atom": -2.646, "structure_is_by_analogy": true}, {"formula": "BaNiF5", "space_group": "P2_12_12_1", "share_of_atoms": 0.35, "formation_energy_eV_per_atom": -2.958, "structure_is_by_analogy": true}, {"formula": "CaF2", "space_group": "Fm-3m", "share_of_atoms": 0.15, "formation_energy_eV_per_atom": -4.259, "structure_is_from": "the Materials Project"}], "energy_above_that_mixture_meV_per_atom": -6}, "notes_on_the_results": {"notes": ["DFT reaches this structure both by itself and after a learned potential has taken the relaxation's first steps. No distortion of lower symmetry was looked for, except any that an order of spins or orbitals brings, so the crystal may be unstable against one.", "The crystal's relaxation began in space group P1 with 40 atoms in the primitive cell, and ended within 0.03 Å of the higher symmetry of space group C2/c.", "Through its 12 F, Ba shares faces with 1 Ba and 2 Ni, edges with 3 Ba, 3 Ca, 1 Cu and 2 Ni, and corners with 2 Ba, 2 Cu and 1 Ni. Through its 8 F, Ca shares edges with 6 Ba and 2 Ni, and corners with 2 Cu and 2 Ni. Through its 6 F, Cu shares edges with 2 Ba, and corners with 4 Ba, 2 Ca and 4 Ni. Through its 6 F, Ni shares faces with 2 Ba, edges with 2 Ba and 1 Ca, and corners with 1 Ba, 1 Ca and 2 Cu.", "No other structure of this formula was found to lie lower.", "The magnetic order is undecided, since the lowest states are too close to rank with confidence.", "Occupations of the d shells' natural orbitals, out of 1 for each spin, with U = 3 eV on Cu and 2.4 eV on Ni: Cu, majority 1.00 × 2, 0.99 × 3 and minority 1.00 × 2, 0.99, 0.97, 0.22; Ni, majority 1.00 × 3, 0.99, 0.48 and minority 1.00 × 3, 0.31, 0.20.", "The electrons with a U may settle in several states, and this is the lowest that a search found in this cell.", "The band gap is direct, at Γ. The conduction bands are as low at a point near k = (0.59, 0.1, −0.45), to within 0.01 eV. Here k is in the reciprocal axes of the conventional cell."]}, "run_times": {"relaxation_and_ground_state": ["The learned potential PET-OMat, first guess at the structure, which DFT may not use (40 atoms): 13 s on 4 vCPUs (AMD EPYC).", "r²SCAN+U single point, 84 runs: from 21 s (40 atoms, 24 k-points, light settings) to 4.7 min (40 atoms, 96 k-points, spin-polarised) on 16 vCPUs (AMD EPYC), summing to 1.8 h.", "r²SCAN+U search for the lowest filling of the orbitals, 2 runs (40 atoms, 6 k-points, spin-polarised, light settings): 2.2 to 39 min each on 4 vCPUs (AMD EPYC).", "r²SCAN+U search for the lowest filling of the orbitals, 2 runs (40 atoms, 6 k-points, spin-polarised, light settings): 19 to 22 min each on 16 vCPUs (AMD EPYC).", "r²SCAN+U single point, 3 runs (40 atoms, 24 k-points, spin-polarised): 2.4 to 3.4 min each on 16 vCPUs (AMD EPYC), summing to 8.4 min.", "r²SCAN+U relaxation, 12 runs (spin-polarised): from 3.0 min (40 atoms, 30 k-points, 10 steps) to 25 min (40 atoms, 80 k-points, 23 steps) on 16 vCPUs (AMD EPYC), summing to 91 min.", "r²SCAN+U single point with band energies, 2 runs (40 atoms, 80 k-points, spin-polarised): 2.9 min (bands at 38 k-points) and 3.3 min (bands at 70 k-points) on 16 vCPUs (AMD EPYC).", "Together these used 70 vCPU-hours."]}}